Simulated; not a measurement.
{"formula": "Y4Zn", "space_group": "C2/m", "property": "electric field gradients and quadrupole couplings", "method": {"name": "r²SCAN", "program": "dft", "known_error": "In our tests on 74 crystals, none a known magnet or with a U, 83 quadrupole couplings lay typically 10% from the measured ones, but small ones can be far off, and in four salts with nearly degenerate d orbitals Fe's Mössbauer splittings were mostly 1.6 to 3 times too large."}, "notes": ["The gradients are for atoms at rest. Vzz is the tensor's principal value of largest size. A coupling is the size of eQVzz/h, for the isotope's tabulated quadrupole moment Q (Stone, IAEA, INDC(NDS)-0833, 2021). A site's number counts its element's sites in the structure's order.", "The gradients are those of the magnetic state, whose order, uneven filling of the orbitals or slight distortion can give a site a gradient or an asymmetry that the structure's symmetry forbids. Where it makes a site's atoms differ, the largest is given. An NQR line leaves out the hyperfine field of that order, which would split it.", "The remaining notes are on the crystal's structure and ground state.", "The crystal's structure is within 0.1 Å of space group I4/m."], "caution": "Some of these results are doubtful; see the notes after them.", "structure": {"cell": {"a": 12.68, "b": 3.616, "c": 8.963, "beta": 134.67}, "sites": [["Y", "4i", 0.0782, 0, 0.3429], ["Y", "4i", 0.2623, 0, 0.1857], ["Zn", "2b", 0, 0.5, 0]], "relaxed_in": "r²SCAN", "starting_structure": "a calculated one from the Alexandria database"}, "values": {"sites": {"Y1": {"Vzz_1e21_V_per_m2": -1.41, "asymmetry": 0.37}, "Y2": {"Vzz_1e21_V_per_m2": 0.82, "asymmetry": 0.41}, "Zn": {"Vzz_1e21_V_per_m2": 0.61, "asymmetry": 0.07, "Vzz_axis": "at 37° to its shortest bond (to Y)", "isotope": "67Zn", "quadrupole_coupling_size_MHz": 1.79, "highest_NQR_line_MHz": 0.535}}}, "ground_state": {"method": "r²SCAN", "program": "dft", "energy_above_hull_meV_per_atom": 26, "magnetic_order": "antiferromagnetic"}, "notes_on_the_results": {"notes": ["At Y1 and Y2, a coarser mesh of k-points may change the gradient by up to a quarter, or by 0.04 × 10²¹ V/m² where it is small.", "The remaining notes are on the crystal's structure and ground state.", "The crystal's relaxation began in space group C2/m with 10 atoms in the primitive cell, and ended within 0.03 Å of a smaller cell in that group.", "DFT often gives a metal weak moments that the real one lacks, so this one's may not be real."]}, "run_times": {"this_property": ["r²SCAN single point with electric field gradients, 2 runs (10 atoms, spin-polarised): 2.6 min (648 k-points) and 6.0 min (1,500 k-points) on 16 vCPUs (AMD EPYC)."]}}